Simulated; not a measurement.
{"film": "amorphous SiO₂ with one OH group to six Si", "gas": "Ar", "method": "Plane-wave PAW DFT in VASP 6.6.1, at Γ, in fixed periodic cells with one neutral molecule or atom of the gas. The learned potential PET-MAD-S 1.6, with D3, proposed the sites and paths, and chose the optimiser's steps. Any structure here was then relaxed on r²SCAN+rVV10's own forces, with a cutoff of 400 eV and VASP's standard PAW datasets for most non-metals. Those settings also gave the vibrations, and leave multiple bonds such as N₂'s about 1% too long. Energies are single points at those structures, with more accurate datasets and a cutoff of 600 eV, in r²SCAN+rVV10, rev-vdW-DF2, PBE0-D3(BJ) and r²SCAN. The last lacks long-range dispersion, and any of them may prefer another site or path than the first's. Spin is assumed to be absent. Energies have no zero-point or thermal term, unless they say so.", "cells": "The film is modelled by 5 periodic cells, with no surface, which were chosen from 12 for a low energy and a wide gap. Each was built from chosen groups, with no dangling bond, by Wooten, Winer and Weaire's bond switching on our own rough springs, at a chosen 2.15 g/cm³, so its chemistry is assumed, and a deposited film has more defects. The learned potential PET-MAD-S 1.6 then relaxed each, with or without a brief anneal, and kept whichever of 60 or more local disturbances lowered it, and r²SCAN+rVV10 relaxed it to zero stress. This case tried 5 of them, with their atoms relaxed again in VASP.", "check_against_measurements": "This case has no verdict of its own. r²SCAN+rVV10's medians, with zero-point energy, were compared with measurements by marks that were set beforehand. For He, Ne, H₂, O₂, Ar and N₂ in plain, melt-quenched amorphous SiO₂ they're 0.07 eV from silica glass's heats of solution on average, and five bind too strongly. That passes the mark of 0.1 eV, but is 64% of their mean size, so it shows little more than that they're small. SiO₂ of ordinary density that was built by bond switching does the same.", "known_errors": "These are in r²SCAN+rVV10, with percentages of the values' mean size. A case's cells scatter by 0.12 eV (33%) on average, as a standard deviation, so a median of five is itself rough. In cells of 22 films, nearly all of light elements, eight k-points, relaxing at the final settings, or single points in a second code (our DFT code) each moved the value by at most 0.006 eV (under 2%) on average, as did eight copies of the cell with one molecule, in the learned potential. A harder search from another seed found a site more than 0.05 eV lower in 1 of 30 cells, by 0.38 eV (57% of that one).", "film_alone": {"atoms_in_a_cell": {"Si": 36, "O": 75, "H": 6}, "density_g_per_cm3": 2.19, "median_gap_at_Γ_eV": {"r²SCAN+rVV10": 6.13, "rev-vdW-DF2": 5.36, "PBE0-D3(BJ)": 8.2, "r²SCAN": 6.26}}, "definitions": "A cell's energy of solution is that of moving one molecule or atom from the vacuum to the lowest site found in that cell, and is negative where it binds. The gas has to stay whole, with no new covalent bond, though it may bind to a metal's ion, and H₂O, NH₃, HF and H₂ to any cation. The potential relaxed it from dozens of starts in each cell, and r²SCAN+rVV10 from the lowest few of those. A real film also has rare sites that cells so small lack, which could hold the first of a gas more tightly. The gas's vibrations are harmonic, with the film held. One whose force constant is negative or under 0.05 eV/Å² is listed as soft, and is raised to that wherever it's used. The film's strain energy is that of its atoms as they stand, with the gas taken away, minus the relaxed film's. Two of the film's atoms count as bonded up to 0.33 Å beyond their covalent radii's sum, but not a metal to a metal, Si or Ge, nor two cations that only share an edge. A bond is listed as broken or made only if their distance also changes by more than 0.5 Å.", "cells_with_a_value": 5, "median_energy_of_solution_eV": {"r²SCAN+rVV10": -0.26, "rev-vdW-DF2": -0.24, "PBE0-D3(BJ)": -0.23, "r²SCAN": -0.07}, "methods_with_dispersion_agree": {"on_the_sign": true, "spread_eV": 0.03, "as_a_percent_of_r²SCAN+rVV10's": 12}, "r²SCAN+rVV10's_median_with_the_gas's_zero-point_energy_eV": -0.25, "by_cell": {"cell 1": {"energy_above_the_free_gas_eV": {"r²SCAN+rVV10": -0.26, "rev-vdW-DF2": -0.24, "PBE0-D3(BJ)": -0.23, "r²SCAN": -0.07}, "r²SCAN+rVV10": {"zero-point_energy_above_the_free_gas's_eV": 0.01, "gas's_wavenumbers_per_cm": [20, 50, 60], "nearest_contacts_Å": "Ar···O 3.30, Ar···O 3.33, Ar···O 3.38, Ar···O 3.39, Ar···O 3.42, Ar···O 3.52", "gas's_Bader_charge": 0.0, "from_its_centre_to_the_untouched_film's_nearest_atom_Å": 3.29, "film's_largest_move_Å": "O 0.01", "film's_strain_energy_eV": 0.0, "film's_bonds_changed": "none", "film's_atoms_within_4_Å_of_that_centre": "O -1.94 2.40 1.15; O 0.45 -2.05 2.58; O 1.00 0.98 -3.07; O -2.20 -1.39 -2.18; O 2.37 -1.10 -2.21; O 2.71 -0.67 2.14; O -1.40 2.14 -2.82; O 3.40 1.59 0.91; O -3.12 -2.49 -0.02"}}, "cell 2": {"energy_above_the_free_gas_eV": {"r²SCAN+rVV10": -0.3, "rev-vdW-DF2": -0.28, "PBE0-D3(BJ)": -0.27, "r²SCAN": -0.1}, "r²SCAN+rVV10": {"zero-point_energy_above_the_free_gas's_eV": 0.01, "gas's_wavenumbers_per_cm": [20, 50, 60], "nearest_contacts_Å": "Ar···O 3.40, Ar···O 3.41, Ar···O 3.41, Ar···O 3.51, Ar···O 3.52, Ar···O 3.56", "gas's_Bader_charge": 0.0, "from_its_centre_to_the_untouched_film's_nearest_atom_Å": 3.38, "film's_largest_move_Å": "O 0.02", "film's_strain_energy_eV": 0.0, "film's_bonds_changed": "none", "film's_atoms_within_4_Å_of_that_centre": "O -0.89 1.79 -2.75; O -2.24 -2.01 1.59; O 2.37 -0.88 2.29; O -3.10 0.54 1.56; O 3.28 -1.27 -0.12; O 0.82 0.00 -3.46; O 1.73 2.15 -2.25; O 1.53 1.60 2.88; O 0.27 3.61 -0.70; Si 0.64 1.59 -3.29; O 0.69 -3.50 -1.02; Si -3.43 -0.99 1.19; H -3.43 0.33 -1.69; O -3.76 -1.08 -0.41; O -0.31 -2.33 -3.16; Si 1.79 3.35 -1.17"}}, "cell 3": {"energy_above_the_free_gas_eV": {"r²SCAN+rVV10": -0.25, "rev-vdW-DF2": -0.19, "PBE0-D3(BJ)": -0.18, "r²SCAN": -0.03}, "r²SCAN+rVV10": {"zero-point_energy_above_the_free_gas's_eV": 0.01, "gas's_wavenumbers_per_cm": [50, 50, 100], "nearest_contacts_Å": "Ar···O 3.11, Ar···O 3.13, Ar···O 3.35, Ar···O 3.36, Ar···O 3.40, Ar···O 3.42", "gas's_Bader_charge": 0.0, "from_its_centre_to_the_untouched_film's_nearest_atom_Å": 3.01, "film's_largest_move_Å": "O 0.10", "film's_strain_energy_eV": 0.01, "film's_bonds_changed": "none", "film's_atoms_within_4_Å_of_that_centre": "O 0.04 -1.07 2.92; O 0.31 1.97 -2.41; O 2.08 -0.90 -2.47; O -2.76 -1.43 -1.28; O -1.25 1.34 2.87; O -1.79 0.43 -2.88; O 1.04 -3.05 -1.23; O 1.60 2.47 1.96; O 2.22 -2.19 1.79; O 3.57 -0.17 -0.49; Si 1.64 -1.31 3.01; O -2.51 -2.45 1.11; Si -1.12 -0.14 3.55; Si 1.33 -2.30 -2.62; O 1.87 3.17 -0.61; Si -3.11 -0.12 -2.14; O 2.32 0.15 3.03; Si 1.76 2.63 -2.14; Si -1.06 1.84 -3.26; O -0.11 -2.05 -3.33; Si 3.33 0.03 -2.08; O -3.66 1.06 -1.17"}}, "cell 4": {"energy_above_the_free_gas_eV": {"r²SCAN+rVV10": -0.26, "rev-vdW-DF2": -0.26, "PBE0-D3(BJ)": -0.26, "r²SCAN": -0.09}, "r²SCAN+rVV10": {"zero-point_energy_above_the_free_gas's_eV": 0.0, "gas's_wavenumbers_per_cm": ["soft", 20, 40], "nearest_contacts_Å": "Ar···O 3.49, Ar···O 3.55, Ar···O 3.56, Ar···O 3.67, Ar···O 3.68, Ar···O 3.74", "gas's_Bader_charge": 0.0, "from_its_centre_to_the_untouched_film's_nearest_atom_Å": 3.49, "film's_largest_move_Å": "O 0.00", "film's_strain_energy_eV": 0.0, "film's_bonds_changed": "none", "film's_atoms_within_4_Å_of_that_centre": "O -2.51 1.37 2.00; O -1.46 -0.74 -3.15; O 0.79 -3.32 -0.99; O 3.46 0.82 -0.90; O -0.15 2.02 3.07; O 0.98 -1.76 -3.15; O -3.78 0.79 -0.29; O 2.10 3.03 -1.35; O 2.15 -2.04 2.57; H -2.93 1.68 -2.07; H 1.68 -2.83 2.25"}}, "cell 5": {"energy_above_the_free_gas_eV": {"r²SCAN+rVV10": -0.25, "rev-vdW-DF2": -0.17, "PBE0-D3(BJ)": -0.17, "r²SCAN": -0.04}, "r²SCAN+rVV10": {"zero-point_energy_above_the_free_gas's_eV": 0.01, "gas's_wavenumbers_per_cm": [30, 80, 100], "nearest_contacts_Å": "Ar···O 3.23, Ar···O 3.23, Ar···O 3.24, Ar···O 3.27, Ar···O 3.31, Ar···O 3.32", "gas's_Bader_charge": 0.0, "from_its_centre_to_the_untouched_film's_nearest_atom_Å": 3.19, "film's_largest_move_Å": "O 0.06", "film's_strain_energy_eV": 0.01, "film's_bonds_changed": "none", "film's_atoms_within_4_Å_of_that_centre": "O 1.80 1.48 -2.23; O 0.01 2.75 1.69; O -0.68 -1.49 2.79; O -0.75 1.63 -2.73; O -0.17 -2.51 -2.15; O 0.87 0.52 3.16; O -2.10 -2.57 -0.21; O 2.28 -1.51 -2.16; Si -1.74 -2.46 -1.79; O -2.37 -1.09 -2.37; Si 0.78 -1.09 3.34; Si 0.68 1.18 -3.35; O 1.88 -1.88 2.50; Si 0.98 -1.80 -3.06; O 0.49 -0.40 -3.64; Si 0.83 2.11 2.97; O 3.05 -2.22 0.26; O -3.14 -1.25 1.74; H -3.40 0.78 1.56; O 3.65 1.28 -0.44"}}}, "run_times": ["r²SCAN+rVV10 relaxation and vibrations of the free gas, in VASP (1 atoms): 98 s on 16 vCPUs (Intel Xeon).", "single points in r²SCAN+rVV10, then rev-vdW-DF2, then r²SCAN, then PBE0-D3(BJ), in VASP, 16 runs (1 to 118 atoms): 177 to 1,873 s each on 16 vCPUs (AMD EPYC, Intel Xeon).", "r²SCAN+rVV10 relaxation of the film alone, in VASP, 10 runs (117 atoms): 204 to 1,232 s each on 16 vCPUs (AMD EPYC, Intel Xeon).", "the search for sites and paths with the learned potential PET-MAD-S 1.6, 5 runs (118 atoms): 2,336 to 5,780 s each on 16 vCPUs (AMD EPYC).", "r²SCAN+rVV10 relaxation of the gas at a site, in VASP, 16 runs (118 atoms): 160 to 803 s each on 16 vCPUs (AMD EPYC, Intel Xeon).", "r²SCAN+rVV10 search for the saddle at a top, in VASP, 23 runs (118 atoms): 324 to 1,334 s each on 16 vCPUs (AMD EPYC, Intel Xeon).", "r²SCAN+rVV10 relaxations from both sides of the highest top, in VASP, 5 runs (118 atoms): 1,059 to 1,950 s each on 16 vCPUs (AMD EPYC, Intel Xeon).", "single points in r²SCAN+rVV10, in VASP, 10 runs (117 atoms): 257 to 418 s each on 16 vCPUs (AMD EPYC, Intel Xeon).", "r²SCAN+rVV10 vibrations of the gas in the held film, in VASP, 10 runs (118 atoms): 351 to 664 s each on 16 vCPUs (AMD EPYC, Intel Xeon)."]}